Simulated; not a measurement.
{"material": "Hf0.25Zr0.75O2 with Y on 6.25% of the cation sites and compensating vacancies on 1.56% of the O sites, stress-free", "series": ["Fluorite oxides with 2 Y on cation sites and 1 anion vacancy, in a cell of 32 formula units, stress-free: the host changes", "Hf0.25Zr0.75O2 with 2 X on cation sites and 1 anion vacancy, in a cell of 32 formula units, stress-free: the element X changes", "Hf0.25Zr0.75O2 with 2n Y on cation sites and n anion vacancies, in a cell of 32 formula units, stress-free: the number n changes"], "method": "Plane-wave PAW DFT in our DFT code, with static nuclei, in a neutral periodic cell of 32 formula units, Zr23Hf7Y2O63. Structures were searched with the learned potential PET-MAD, which also proposed the steps, and relaxed on r²SCAN+rVV10's forces at the k-point (¼, ¼, ¼). Values in r²SCAN, PBEsol and LDA are each relaxed again in that functional, on its own lattice, and HSE06's are single points on the r²SCAN+rVV10 structures. Energies, gaps and charges are taken on four k-points that include Γ, after a search for lower electronic states, which also tries spin in the main method, and in the others if the gap is narrow. A gap is between the last filled and the first empty level there, a defect's included. The smooth cutoff is centred at 570 eV, or 510 eV in HSE06. The cell's edges are free and its angles held. The polar phase's long axis is a, its polar and spacer layers alternate along b, and its polar axis is c. Space groups are those of the pure oxides. The starting state was tested for a plateau by relaxing its atoms further, towards 0.001 eV/Å, and then its cell if they moved, and any fall of over 0.5 meV per formula unit was kept. The reversed states and any minimum on a route weren't tested so. The cations are in one fixed quasi-random arrangement. Coordinations are Hoppe's effective ones, with their weighted bond lengths. The dopants' and vacancies' sites aren't searched again in the reversed state, so it can differ in energy. Uniform reversal is a climbing elastic band on which the rows of anions along c are held in step, as is the ions' net shift along a and b. The atoms are otherwise free. A barrier is its top over the starting state. That top wasn't tested for a second unstable direction, so a lower way may lie beside it. The polarisation is half the charge that a reversal moves along c, by Berry phases. Those phases, and the images' and the reversed state's energies, are at (¼, ¼, ¼). The steepest slope is the field along c at which the band's own path would run downhill throughout. Nothing is relaxed in a field, so it only estimates the intrinsic coercive field. Real films switch by nuclei and moving walls, at lower fields. The free path holds no atoms, and its barrier depends on the cell's size. It was searched with PET-MAD, on which its way between the saddles rests. The other methods have only the saddle that is highest in the main one.", "known_errors": ["The checks against measurements give mean differences, for r²SCAN+rVV10 unless another method is named. Our marks were set beforehand. A value's is in brackets, and changes between compositions or stresses have to be within 50% of their size, with 80% going the right way.", "The polarisation by the tetragonal route, against spontaneous ones inferred from Y-doped HfO2 films: 12% off on 3 values (mark 20%). This met our marks.", "That polarisation, against √3 times the remanent one of (111) HfO2 films with Ce, Y or Zr: 2.1 times as large on 5 values (mark 20%); the changes are 46% off; 2 of 2 go the right way. This missed our marks. A remanent value counts only the part of a film that is polar and switches.", "The steepest slope of a uniform reversal's energy against its polarisation, on the route where it's least, against the coercive fields along c of (111) HfO2 films with Ce, Y or Zr: 7.7 times as large on 5 values (mark 50%). This missed our marks. Films switch by nuclei and moving walls.", "Barriers have no measured values. Other dopants weren't checked, nor the effects of vacancies or strain.", "VASP's r²SCAN+rVV10 differs by 4% on 22 barriers (of 74 meV per formula unit on average).", "In undoped crystals, on 24 barriers (of 106 meV per formula unit on average), the differences from the RPA are 5% for r²SCAN+rVV10, 7% for r²SCAN, 5% for PBEsol, 9% for LDA and 12% for HSE06.", "The free path is searched twice, the second time harder, and the lower sound one is kept. ", "Our DFT code warns that the Berry phases' mesh is coarse, but 2×2×4 k-points changed 15 polarisations by 0.3% at most.", "Another quasi-random arrangement of the dopants changed 48 uniform barriers by 11% on average, and 37 meV per formula unit at most."], "starting_state": {"r²SCAN+rVV10": {"a_b_c_A": [5.272, 5.066, 5.101], "volume_per_cation_site_A3": 34.06, "by_element": {"Y": {"coordination": 6.4, "bond_A": 2.259, "bader_charge_e": 2.24}, "Zr": {"coordination": 6.7, "bond_A": 2.145, "bader_charge_e": 2.69}, "Hf": {"coordination": 6.6, "bond_A": 2.126, "bader_charge_e": 2.72}, "O": {"coordination": 3.4, "bond_A": 2.144, "bader_charge_e": -1.35}}, "mean_anion_shifts_from_fluorite_A": {"tetragonal_along_a": 0.345, "polar_along_c": 0.272, "antipolar_along_c": 0.267}}, "gap_eV": {"r²SCAN+rVV10": 3.8, "HSE06": 4.91}}, "uniform_reversal": {"by the tetragonal structure": {"motion": "The threefold oxygens go back through their fluorite sites, and the same layers end polar.", "barrier_meV_per_formula_unit": {"r²SCAN+rVV10": 36.4, "r²SCAN": 36.6, "PBEsol": 34.9, "HSE06": 35.2}, "polarisation_uC_per_cm2": {"r²SCAN+rVV10": 48.4, "r²SCAN": 46.7, "PBEsol": 49.1, "LDA": 50.8}, "steepest_slope_as_a_field_there_and_back_MV_per_cm": {"r²SCAN+rVV10": [8.9, 6.9], "r²SCAN": [8.7, 6.9], "PBEsol": [8.6, 6.9], "LDA": [7.9, 7.5]}, "reversed_state's_energy_meV_per_formula_unit": {"r²SCAN+rVV10": 14.7, "r²SCAN": 14.4, "PBEsol": 13.1, "LDA": 13.1}, "r²SCAN+rVV10": {"tetragonal_minimum": "yes", "anions'_mean_travel_against_the_cations_A": 0.532, "effective_charge_of_an_anion_over_that_travel_e": -1.97, "images": {"charge_switched_uC_per_cm2": [0.0, 6.3, 12.4, 18.5, 24.7, 35.2, 46.1, 57.6, 66.7, 73.6, 83.0, 90.4, 96.9], "energy_meV_per_formula_unit": [0.0, 5.2, 16.3, 25.8, 29.3, 22.7, 15.5, 22.5, 32.6, 36.4, 30.2, 19.6, 14.7], "largest_force_left_eV_per_A": 0.03}}, "top": {"r²SCAN+rVV10": {"a_b_c_A": [5.234, 5.096, 5.105], "volume_per_cation_site_A3": 34.04, "by_element": {"Y": {"coordination": 6.8, "bond_A": 2.266, "bader_charge_e": 2.24}, "Zr": {"coordination": 6.4, "bond_A": 2.141, "bader_charge_e": 2.69}, "Hf": {"coordination": 6.3, "bond_A": 2.123, "bader_charge_e": 2.73}, "O": {"coordination": 3.3, "bond_A": 2.143, "bader_charge_e": -1.36}}, "mean_anion_shifts_from_fluorite_A": {"tetragonal_along_a": 0.288, "polar_along_c": -0.126, "antipolar_along_c": -0.101}}, "gap_eV": {"r²SCAN+rVV10": 4.16, "HSE06": 5.27}}}, "with the layers changing roles": {"motion": "The spacer layers turn polar as the polar ones turn into spacers. Halfway is the Pbcn structure, or the tetragonal one where the antipolar shift vanishes.", "barrier_meV_per_formula_unit": {"r²SCAN+rVV10": 38.1, "r²SCAN": 37.4, "PBEsol": 37.1, "LDA": 34.1, "HSE06": 37.0}, "polarisation_uC_per_cm2": {"r²SCAN+rVV10": 48.1, "r²SCAN": 46.1, "PBEsol": 48.7, "LDA": 50.6}, "steepest_slope_as_a_field_there_and_back_MV_per_cm": {"r²SCAN+rVV10": [8.7, 7.1], "r²SCAN": [8.8, 7.1], "PBEsol": [8.8, 6.9], "LDA": [7.7, 6.5]}, "reversed_state's_energy_meV_per_formula_unit": {"r²SCAN+rVV10": 15.7, "r²SCAN": 14.7, "PBEsol": 15.8, "LDA": 17.2}, "antipolar_shift_near_halfway_A": {"r²SCAN+rVV10": 0.02, "r²SCAN": 0.01, "PBEsol": 0.01, "LDA": 0.01}, "r²SCAN+rVV10": {"anions'_mean_travel_against_the_cations_A": 0.528, "effective_charge_of_an_anion_over_that_travel_e": -1.97, "images": {"charge_switched_uC_per_cm2": [0.0, 5.4, 10.8, 16.6, 22.0, 27.2, 37.0, 46.3, 57.6, 65.6, 72.8, 79.3, 85.2, 90.7, 96.1], "energy_meV_per_formula_unit": [0.0, 3.8, 12.9, 23.1, 29.4, 31.3, 26.2, 21.1, 26.4, 34.7, 38.1, 35.1, 27.5, 19.4, 15.7], "largest_force_left_eV_per_A": 0.07}}, "top": {"r²SCAN+rVV10": {"a_b_c_A": [5.239, 5.1, 5.101], "volume_per_cation_site_A3": 34.07, "by_element": {"Y": {"coordination": 6.8, "bond_A": 2.272, "bader_charge_e": 2.24}, "Zr": {"coordination": 6.4, "bond_A": 2.141, "bader_charge_e": 2.69}, "Hf": {"coordination": 6.2, "bond_A": 2.116, "bader_charge_e": 2.72}, "O": {"coordination": 3.2, "bond_A": 2.141, "bader_charge_e": -1.36}}, "mean_anion_shifts_from_fluorite_A": {"tetragonal_along_a": 0.29, "polar_along_c": -0.12, "antipolar_along_c": 0.111}}, "gap_eV": {"r²SCAN+rVV10": 4.12, "HSE06": 5.23}}}, "across the cation planes": {"motion": "The threefold oxygens go on through a plane of cations, by the Pbcm structure. That moves charge the opposite way to the other two routes.", "barrier_meV_per_formula_unit": {"r²SCAN+rVV10": 139.0, "r²SCAN": 150.2, "PBEsol": 141.5, "LDA": 139.5, "HSE06": 169.3}, "polarisation_uC_per_cm2": {"r²SCAN+rVV10": 66.2, "r²SCAN": 67.5, "PBEsol": 66.2, "LDA": 66.3}, "steepest_slope_as_a_field_there_and_back_MV_per_cm": {"r²SCAN+rVV10": [16.4, 15.2], "r²SCAN": [16.8], "PBEsol": [16.8, 15.8], "LDA": [17.1, 15.9]}, "reversed_state's_energy_meV_per_formula_unit": {"r²SCAN+rVV10": 2.9, "r²SCAN": 3.1, "PBEsol": 2.6, "LDA": 2.6}, "r²SCAN+rVV10": {"anions'_mean_travel_against_the_cations_A": 0.71, "effective_charge_of_an_anion_over_that_travel_e": -2.02, "images": {"charge_switched_uC_per_cm2": [0.0, 7.9, 18.5, 31.7, 48.0, 66.3, 84.1, 100.1, 113.9, 124.5, 132.5], "energy_meV_per_formula_unit": [0.0, 7.9, 39.1, 82.4, 121.7, 139.0, 122.9, 82.1, 37.9, 10.6, 2.9], "largest_force_left_eV_per_A": 0.07}}, "top": {"r²SCAN+rVV10": {"a_b_c_A": [5.303, 5.015, 5.011], "volume_per_cation_site_A3": 33.31, "by_element": {"Y": {"coordination": 6.1, "bond_A": 2.266, "bader_charge_e": 2.23}, "Zr": {"coordination": 6.1, "bond_A": 2.128, "bader_charge_e": 2.67}, "Hf": {"coordination": 6.1, "bond_A": 2.106, "bader_charge_e": 2.71}, "O": {"coordination": 3.1, "bond_A": 2.116, "bader_charge_e": -1.35}}, "mean_anion_shifts_from_fluorite_A": {"tetragonal_along_a": 0.356, "polar_along_c": 0.617, "antipolar_along_c": 0.617}}, "gap_eV": {"r²SCAN+rVV10": 3.8, "HSE06": 4.83}}}}, "easiest_uniform_route": {"r²SCAN+rVV10": "by the tetragonal structure or with the layers changing roles (within 2 meV)", "r²SCAN": "by the tetragonal structure or with the layers changing roles (within 2 meV)", "PBEsol": "by the tetragonal structure", "HSE06": "by the tetragonal structure or with the layers changing roles (within 2 meV)"}, "lowest_free_path_found": {"search": "PET-MAD relaxed 14 paths, towards 3 reversed states. The one that was kept, by its r²SCAN+rVV10 top, began as the route by the tetragonal structure, taken as a moving front. It has 2 high summits in PET-MAD, of which r²SCAN+rVV10 refined 1.", "barrier_meV_per_formula_unit": {"r²SCAN+rVV10": 31.7, "r²SCAN": 31.8, "PBEsol": 30.3, "LDA": 26.4, "HSE06": 30.8}, "r²SCAN+rVV10": {"barrier_eV_per_cell": 1.01, "barrier_over_the_lowest_uniform_one": 0.87, "rows_of_oxygen_at_the_top": {"under a fifth of the way": 0, "on their way": 6, "over four fifths of the way": 2}}, "top": {"r²SCAN+rVV10": {"a_b_c_A": [5.233, 5.093, 5.107], "volume_per_cation_site_A3": 34.04, "by_element": {"Y": {"coordination": 6.8, "bond_A": 2.27, "bader_charge_e": 2.24}, "Zr": {"coordination": 6.4, "bond_A": 2.141, "bader_charge_e": 2.69}, "Hf": {"coordination": 6.4, "bond_A": 2.125, "bader_charge_e": 2.73}, "O": {"coordination": 3.3, "bond_A": 2.144, "bader_charge_e": -1.36}}, "mean_anion_shifts_from_fluorite_A": {"tetragonal_along_a": 0.291, "polar_along_c": -0.139, "antipolar_along_c": -0.113}}, "gap_eV": {"r²SCAN+rVV10": 4.2, "HSE06": 5.31}}}, "changes": {"from": "Hf0.25Zr0.75O2, stress-free", "the barrier to uniform reversal by the tetragonal structure, in meV per formula unit": {"r²SCAN+rVV10": -15.2, "r²SCAN": -13.9, "PBEsol": -15.0, "HSE06": -14.6, "methods_agree_on_the_sign": "yes"}, "the barrier to uniform reversal with the layers changing roles, in meV per formula unit": "Not compared, as the two cases' bands pass by different structures halfway.", "the barrier to uniform reversal across the cation planes, in meV per formula unit": {"r²SCAN+rVV10": 0.4, "r²SCAN": -1.8, "PBEsol": -2.1, "LDA": 0.0, "HSE06": -3.3, "methods_agree_on_the_sign": "too close to tell"}, "the barrier on the lowest free path found, in meV per formula unit": {"r²SCAN+rVV10": -19.4, "r²SCAN": -18.3, "PBEsol": -19.0, "LDA": -19.3, "HSE06": -18.6, "methods_agree_on_the_sign": "yes", "note": "The two paths differ in kind, as only one has its rows in step at its top."}, "the polarisation that reverses by the tetragonal structure, in μC/cm²": {"r²SCAN+rVV10": -5.3, "r²SCAN": -5.1, "PBEsol": -5.3, "LDA": -5.7, "methods_agree_on_the_sign": "yes"}, "the polarisation that reverses across the cation planes, in μC/cm²": {"r²SCAN+rVV10": -0.7, "r²SCAN": -0.7, "PBEsol": -0.4, "LDA": -0.1, "methods_agree_on_the_sign": "too close to tell"}}, "r²SCAN+rVV10_structure_at_the_top_by_the_tetragonal_structure": {"cell_A": [[10.467, 0.0, 0.0], [0.0, 10.193, 0.0], [0.0, 0.0, 10.21]], "fractional_positions": {"Y": "0.9911 0.0059 0.0247; 0.2508 0.5080 0.2794", "Zr": "0.9913 0.0064 0.5283; 0.0132 0.2466 0.2762; 0.9942 0.5082 0.0290; 0.9920 0.5019 0.5239; 0.0114 0.7515 0.2731; 0.0059 0.7457 0.7768; 0.2555 0.0021 0.2744; 0.2553 0.0004 0.7708; 0.2369 0.2363 0.0102; 0.2404 0.2456 0.5275; 0.2565 0.5063 0.7787; 0.2430 0.7511 0.0236; 0.4942 0.0032 0.0238; 0.4895 0.0036 0.5260; 0.4927 0.5032 0.5239; 0.5087 0.7426 0.2759; 0.5034 0.7511 0.7708; 0.7625 0.0067 0.2818; 0.7405 0.2446 0.5323; 0.7597 0.5045 0.2771; 0.7597 0.5079 0.7770; 0.7428 0.7559 0.0240; 0.7428 0.7461 0.5252", "Hf": "0.0035 0.2533 0.7770; 0.2388 0.7417 0.5278; 0.5124 0.2402 0.2834; 0.5013 0.2492 0.7799; 0.5127 0.5107 0.0147; 0.7591 0.0089 0.7768; 0.7366 0.2465 0.0329", "O": "0.1449 0.1238 0.1484; 0.1061 0.1116 0.3945; 0.1428 0.1121 0.6438; 0.1116 0.1264 0.8915; 0.1117 0.3704 0.1314; 0.1549 0.3563 0.3904; 0.0828 0.3577 0.6292; 0.1579 0.3641 0.8758; 0.1416 0.6258 0.1395; 0.1044 0.6217 0.4012; 0.1443 0.6113 0.6478; 0.1078 0.6178 0.8952; 0.1003 0.8654 0.1385; 0.1725 0.8588 0.3806; 0.0839 0.8566 0.6260; 0.1572 0.8631 0.8785; 0.3918 0.1558 0.1431; 0.3571 0.1344 0.3999; 0.3941 0.1319 0.6524; 0.3555 0.1243 0.8949; 0.4142 0.3877 0.3711; 0.3381 0.3855 0.6350; 0.4009 0.3766 0.9083; 0.4006 0.6134 0.1464; 0.3633 0.6449 0.4061; 0.3933 0.6294 0.6518; 0.3608 0.6295 0.8999; 0.3400 0.8965 0.1213; 0.4226 0.9001 0.3649; 0.3366 0.8863 0.6237; 0.4071 0.8864 0.8758; 0.6402 0.1137 0.1530; 0.6107 0.1120 0.4045; 0.6401 0.1183 0.6556; 0.6019 0.1322 0.9049; 0.5757 0.3619 0.1342; 0.6658 0.3555 0.3802; 0.5839 0.3607 0.6351; 0.6551 0.3783 0.8911; 0.6513 0.6156 0.1407; 0.6072 0.6093 0.3930; 0.6439 0.6146 0.6436; 0.6105 0.6296 0.8914; 0.5819 0.8548 0.1241; 0.6681 0.8530 0.3721; 0.5845 0.8589 0.6250; 0.6536 0.8794 0.8849; 0.8846 0.1468 0.1540; 0.8588 0.1374 0.4044; 0.8938 0.1369 0.6518; 0.8489 0.1453 0.8962; 0.8373 0.3957 0.1209; 0.9148 0.3948 0.3706; 0.8348 0.3923 0.6272; 0.9141 0.3980 0.8740; 0.8975 0.6358 0.1514; 0.8551 0.6342 0.4004; 0.8940 0.6360 0.6488; 0.8573 0.6365 0.9015; 0.8350 0.8902 0.1312; 0.9196 0.8964 0.3730; 0.8286 0.9006 0.6170; 0.9020 0.8884 0.8645"}}, "run_times": ["tighter r²SCAN+rVV10 relaxations of the phases in our DFT code, 12 runs (95 atoms): 50 to 110 s each on 8 vCPUs (AMD EPYC 9755).", "one route's r²SCAN+rVV10 relaxations and elastic bands in our DFT code, with starts and steps from PET-MAD, 3 runs (95 atoms): 916 to 1,353 s each on 8 vCPUs (AMD EPYC 9755).", "a search for paths with PET-MAD, and its r²SCAN+rVV10 saddles in our DFT code, 2 runs (95 atoms): 944 to 1,610 s each on 16 vCPUs (AMD EPYC 9755).", "r²SCAN+rVV10 single points in our DFT code, with a search for lower electronic states and Bader charges (95 atoms): 1,598 s on 8 vCPUs (AMD EPYC 9755).", "the phases, bands and saddle relaxed again in r²SCAN, in our DFT code, with steps from PET-MAD (95 atoms): 1,569 s on 8 vCPUs (AMD EPYC 9755).", "tighter r²SCAN relaxations of the phases in our DFT code (95 atoms): 231 s on 8 vCPUs (AMD EPYC 9755).", "r²SCAN single points in our DFT code, with a search for lower electronic states (95 atoms): 618 s on 8 vCPUs (AMD EPYC 9755).", "the phases, bands and saddle relaxed again in PBEsol, in our DFT code, with steps from PET-MAD (95 atoms): 958 s on 8 vCPUs (AMD EPYC 9755).", "tighter PBEsol relaxations of the phases in our DFT code (95 atoms): 184 s on 8 vCPUs (AMD EPYC 9755).", "PBEsol single points in our DFT code, with a search for lower electronic states (95 atoms): 171 s on 8 vCPUs (AMD EPYC 9755).", "the phases, bands and saddle relaxed again in LDA, in our DFT code, with steps from PET-MAD (95 atoms): 1,710 s on 8 vCPUs (AMD EPYC 9755).", "tighter LDA relaxations of the phases in our DFT code (95 atoms): 147 s on 8 vCPUs (AMD EPYC 9755).", "LDA single points in our DFT code, with a search for lower electronic states (95 atoms): 191 s on 8 vCPUs (AMD EPYC 9755).", "HSE06 single points in our DFT code, with a search for lower electronic states (95 atoms): 64 s on one H100.", "r²SCAN+rVV10 single points in our DFT code, with a search for lower electronic states and Berry phases (95 atoms): 1,971 s on 8 vCPUs (AMD EPYC 9755).", "r²SCAN single points in our DFT code, with a search for lower electronic states and Berry phases (95 atoms): 2,015 s on 8 vCPUs (AMD EPYC 9755).", "PBEsol single points in our DFT code, with a search for lower electronic states and Berry phases (95 atoms): 608 s on 8 vCPUs (AMD EPYC 9755).", "LDA single points in our DFT code, with a search for lower electronic states and Berry phases (95 atoms): 496 s on 8 vCPUs (AMD EPYC 9755).", "r²SCAN+rVV10 single points in our DFT code, with a search for lower electronic states, 2 runs (95 atoms): 202 to 212 s each on 8 vCPUs (AMD EPYC 9755)."]}